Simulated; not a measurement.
{"series": "Core levels after adsorption of the hydrides of group 15 on bare NiAl(110)", "what_changes": "the element", "about": "These values are gathered from the members' own records, and the series may have further members that aren't given here. A pair of members is compared in the methods that have both. The methods disagree on it if two put it in opposite orders, each by more than any stated margin, and it's otherwise too close to tell if one is within that margin. Signs are counted likewise. A percentage is null where the mean size is within the margin. Agreement between methods doesn't show that they're right.", "quantities": [{"quantity": "shift of the named atom's line from the free molecule's, in eV", "methods_and_checks": ["Plane-wave PAW DFT in VASP 6.6.1, as the difference of total energies with and without a core hole, corrected on a surface for the hole's periodic images. Each functional takes the same structure, which r²SCAN+rVV10 in our DFT code relaxed, mostly from a learned potential's proposal. Each element's binding energies are tied to one measured line, so the functionals' agreement on their size shows little, and it's their changes between members that test them. The runs have a frozen core, and on our test molecules r²SCAN's 2p shifts of Al, Si, P and S were on average 6 to 7% larger than all-electron PySCF's, by up to 0.6 eV, and some metals' were off by as large a share or more. A small shift whose initial- and final-state parts nearly cancel can be off by a larger one. A member with unlike atoms of an element gives the sort that its note names. Unless the quantity names an element, that atom can be of another element from one member to the next, as the one that binds comes first. Outside metals each face has its own zero, its vacuum level, so a change of binding energy between faces includes that of their potentials, and spectra wouldn't show it as it stands. Members can differ in their site and coverage, and their own records have the known errors."], "members": [{"member": "NH3", "note": "1s of N in NH3, bonded to 3 H, and to Al of the surface; counted from free NH3's N bonded to 3 H; its sort is unchecked against measurements", "r²SCAN": -0.07, "RPBE": -0.35, "PBEsol": -0.19}, {"member": "PH3", "note": "2p3/2 of P in PH3, bonded to 3 H, and to Ni of the surface; counted from free PH3's P bonded to 3 H; its sort is unchecked against measurements", "r²SCAN": -1.28, "RPBE": -1.53, "PBEsol": -1.37}, {"member": "AsH3", "note": "3d5/2 of As in AsH3, bonded to 3 H, and to Ni of the surface; counted from free AsH3's As bonded to 3 H; its sort is unchecked against measurements", "r²SCAN": -1.47, "RPBE": -1.7, "PBEsol": -1.54}], "agreement": {"margin": 0.1, "all methods": {"on_each_member's_sign": {"agree": 2, "disagree": 0, "too_close_to_tell": 1}, "on_each_pair's_order": {"agree": 3, "disagree": 0}}, "RPBE against r²SCAN": {"on_each_member's_sign": {"agree": 2, "disagree": 0, "too_close_to_tell": 1}, "on_each_pair's_order": {"agree": 3, "disagree": 0}, "mean_difference": -0.253, "mean_absolute_difference_as_percent_of_the_mean_size": 27.0, "mean_absolute_difference_in_changes_between_members_as_percent_of_their_mean_size": 3.6}, "PBEsol against r²SCAN": {"on_each_member's_sign": {"agree": 2, "disagree": 0, "too_close_to_tell": 1}, "on_each_pair's_order": {"agree": 3, "disagree": 0}, "mean_difference": -0.0933, "mean_absolute_difference_as_percent_of_the_mean_size": 9.9, "mean_absolute_difference_in_changes_between_members_as_percent_of_their_mean_size": 3.6}}}, {"quantity": "shift from the substrate's own line, of a surface atom that the species has changed, in eV", "methods_and_checks": ["Plane-wave PAW DFT in VASP 6.6.1, as the difference of total energies with and without a core hole, corrected on a surface for the hole's periodic images. Each functional takes the same structure, which r²SCAN+rVV10 in our DFT code relaxed, mostly from a learned potential's proposal. Each element's binding energies are tied to one measured line, so the functionals' agreement on their size shows little, and it's their changes between members that test them. The runs have a frozen core, and on our test molecules r²SCAN's 2p shifts of Al, Si, P and S were on average 6 to 7% larger than all-electron PySCF's, by up to 0.6 eV, and some metals' were off by as large a share or more. A small shift whose initial- and final-state parts nearly cancel can be off by a larger one. A member with unlike atoms of an element gives the sort that its note names. Unless the quantity names an element, that atom can be of another element from one member to the next, as the one that binds comes first. Outside metals each face has its own zero, its vacuum level, so a change of binding energy between faces includes that of their potentials, and spectra wouldn't show it as it stands. Members can differ in their site and coverage, and their own records have the known errors."], "members": [{"member": "NH3", "note": "2p3/2 of surface Al bonded to 6 Ni and 2 Al, and to N of the species; its sort is unchecked against measurements", "r²SCAN": 0.37, "RPBE": 0.36, "PBEsol": 0.37}, {"member": "PH3", "note": "2p3/2 of surface Ni bonded to 6 Al and 4 Ni, and to P of the species; its sort is unchecked against measurements", "r²SCAN": 0.38, "RPBE": 0.33, "PBEsol": 0.31}, {"member": "AsH3", "note": "2p3/2 of surface Ni bonded to 6 Al and 4 Ni, and to As of the species; its sort is unchecked against measurements", "r²SCAN": 0.11, "RPBE": 0.08, "PBEsol": 0.07}], "agreement": {"margin": 0.1, "all methods": {"on_each_member's_sign": {"agree": 2, "disagree": 0, "too_close_to_tell": 1}, "on_each_pair's_order": {"agree": 2, "disagree": 0, "too_close_to_tell": 1}}, "RPBE against r²SCAN": {"on_each_member's_sign": {"agree": 2, "disagree": 0, "too_close_to_tell": 1}, "on_each_pair's_order": {"agree": 2, "disagree": 0, "too_close_to_tell": 1}, "mean_difference": -0.03, "mean_absolute_difference_as_percent_of_the_mean_size": 10.5, "mean_absolute_difference_in_changes_between_members_as_percent_of_their_mean_size": 14.8}, "PBEsol against r²SCAN": {"on_each_member's_sign": {"agree": 2, "disagree": 0, "too_close_to_tell": 1}, "on_each_pair's_order": {"agree": 2, "disagree": 0, "too_close_to_tell": 1}, "mean_difference": -0.0367, "mean_absolute_difference_as_percent_of_the_mean_size": 12.8, "mean_absolute_difference_in_changes_between_members_as_percent_of_their_mean_size": 25.9}}}]}